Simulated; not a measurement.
{"formula": "MgCoMnO4", "space_group": "P2/m", "property": "effective masses", "method": {"name": "r²SCAN+U without spin–orbit coupling or phonons, as the bare bands' conductivity masses, averaged over each edge's carriers at 300 K", "program": "The DFT code and BoltzTraP2 26.3.1"}, "notes": ["A carrier's mass is the harmonic mean over directions.", "The distance to the next band is the least at one k-point, among the states within 0.1 eV of the edge.", "The moments are held in their order, which a real crystal may have lost at 300 K. Another order, even of nearly the same energy, can halve or double a heavy mass.", "Values are capped at 50 mₑ. A heavier mass is only rough, and the interpolation's noise can make it far too light.", "These masses can depend strongly on the U, and with the same U two codes differed by a quarter in one of our tests. Real carriers in such a crystal may hop as small polarons, which are left out.", "The remaining notes are on the crystal's structure and ground state.", "In our tests on oxides, the gap in r²SCAN with a U missed measured ones by 0.5 eV on average, and was about as often too wide as too narrow.", "r²SCAN+U can choose the wrong magnetic order, or give one to a crystal that really has none."], "caution": "Some of these results are doubtful; see the notes after them.", "structure": {"cell": {"a": 5.175, "b": 2.913, "c": 5.134, "beta": 108.88}, "sites": [["Mg", "1a", 0, 0, 0], ["Co", "1g", 0.5, 0, 0.5], ["Mn", "1f", 0, 0.5, 0.5], ["O", "2m", 0.2075, 0, 0.71], ["O", "2n", 0.2221, 0.5, 0.2692]], "relaxed_in": "r²SCAN+U (U = 2.3 eV on Co and 1.7 eV on Mn)", "starting_structure": "a calculated one from the Materials Project"}, "values": {"electron_mass_mₑ": 3.1, "electron_masses_by_direction_mₑ": {"along b": 1.1, "at 5° from a": 12, "at 5° from the normal to the ab plane": "over 50"}, "electron_density_of_states_mass_mₑ": 10, "effective_density_of_conduction_states_at_300_K_per_cm3": 8.3e+20, "distance_to_the_next_conduction_band_of_its_spin_eV": 0.41, "hole_mass_mₑ": 10, "hole_masses_by_direction_mₑ": {"along b": 5.5, "along a": 9.2, "normal to the ab plane": "over 50"}, "hole_density_of_states_mass_mₑ": 22, "effective_density_of_valence_states_at_300_K_per_cm3": 2.7e+21, "distance_to_the_next_valence_band_of_its_spin_eV": 0.0}, "ground_state": {"method": "r²SCAN+U", "program": "dft", "energy_above_hull_meV_per_atom": 30, "magnetic_order": "antiferromagnetic"}, "notes_on_the_results": {"notes": ["Electrons: 1.15 mₑ along b, 11.5 at 5° from a and 52 at 5° from the normal to the ab plane, with a harmonic mean of 3.07. Their density-of-states mass, with all bands and valleys, is 10.3 mₑ. At the edge's own wavevector, the next band of its spin lies 0.62 eV higher. Among the states within 0.1 eV of the edge, that vertical distance falls to about 0.41 eV.", "Holes: 5.46 mₑ along b, 9.22 along a and 1000 normal to the ab plane, with a harmonic mean of 10.3. Their density-of-states mass, with all bands and valleys, is 22.4 mₑ. At the edge's own wavevector, the next band of its spin lies 0.17 eV lower. Among the states within 0.1 eV of the edge, that vertical distance falls to zero.", "The magnetic cell is twice as large as the crystal's primitive cell. That folds the bands, so the next band can be the same one, brought from another wavevector.", "The remaining notes are on the crystal's structure and ground state.", "In rougher runs, whose k-points may differ, another magnetic order lies only 0.5 meV per Co or Mn atom above the one that is given, and has a gap in r²SCAN+U that is about 0.3 eV narrower."], "on_the_method": {"known_error": "We have no test on magnets or on bands as narrow as its electrons' and holes', whose masses depend strongly on the functional and the U, and whose real carriers often hop as small polarons."}}, "run_times": {"this_property": ["r²SCAN+U single point with band energies, 6 runs (14 atoms, 252 k-points, spin-polarised): from 12 s (bands at 2 k-points) to 31 s (bands at 320 k-points) on 16 vCPUs (AMD EPYC), summing to 2.2 min.", "BoltzTraP2, band interpolation and Boltzmann transport (14 atoms, 12 bands, 628 irreducible k-points): 12 s on 4 vCPUs (AMD EPYC).", "Together these used 36 vCPU-minutes."]}}